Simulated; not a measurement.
{"material": "amorphous Hf₄₉Ti₂₃Zr₁₆Sc₁₂ oxide", "nominal_atomic_percent": {"Hf": 16.67, "O": 65.99, "Sc": 4.08, "Ti": 7.82, "Zr": 5.44}, "how_its_cells_were_made": "The learned potential PET-MAD-S 1.6 cooled 6 melts of about 102 atoms (starting temperature 4300 to 4500 K) at 95 to 290 K/ps, with its pressure corrected to DFT's, to 45% of their starting temperature, and then to 300 K in a few ps. VASP, in r²SCAN+rVV10 without spin, then relaxed each glass's atoms and volume at 0 K. Springs kept the hot anions from pairing. So fast a quench leaves more disorder than a real glass has, and the composition may really crystallise or unmix.", "cell": "Number 3 of 6. One cell's values scatter about the glass's.", "atoms_in_the_cell": {"Hf": 17, "O": 68, "Sc": 4, "Ti": 8, "Zr": 6}, "structure": {"method": "A learned potential's quench, last relaxed in r²SCAN+rVV10 by our DFT code.", "cubic_cell_side_angstrom": 10.734, "positions_angstrom": {"Hf": [[1.49, 5.51, 0.31], [7.29, 9.9, 2.73], [10.04, 0.54, 2.31], [4.65, 8.2, 0.24], [1.56, 8.37, 5.35], [1.97, 1.04, 4.72], [7.15, 3.54, 9.37], [5.64, 0.42, 8.8], [9.71, 7.08, 2.67], [1.56, 1.62, 0.17], [0.25, 8.79, 8.71], [1.39, 8.84, 2.19], [6.95, 5.52, 1.05], [4.4, 0.85, 2.47], [7.97, 8.65, 7.86], [4.45, 2.79, 0.09], [9.87, 3.21, 4.57]], "O": [[5.21, 7.0, 3.87], [1.26, 9.86, 3.93], [10.31, 1.9, 0.57], [3.51, 1.05, 0.64], [8.95, 5.56, 1.6], [2.6, 1.98, 2.97], [10.21, 10.24, 10.01], [9.32, 7.82, 9.29], [4.16, 10.7, 7.14], [0.96, 6.53, 9.23], [8.26, 8.3, 5.81], [3.56, 4.75, 3.73], [9.88, 5.23, 4.26], [6.09, 1.82, 7.27], [5.3, 7.37, 9.13], [1.91, 6.16, 5.65], [6.11, 9.31, 4.47], [5.29, 4.51, 5.66], [7.47, 10.16, 9.38], [4.57, 9.72, 9.62], [8.45, 1.92, 8.82], [0.72, 6.97, 1.48], [7.83, 7.85, 3.13], [6.17, 9.54, 7.32], [5.41, 9.84, 1.87], [3.24, 6.79, 7.71], [8.13, 6.55, 7.54], [7.79, 3.02, 5.05], [2.27, 9.27, 8.33], [3.23, 8.88, 1.5], [5.55, 4.4, 8.14], [2.81, 4.39, 7.77], [1.15, 0.09, 1.49], [4.0, 1.94, 8.82], [6.15, 1.84, 10.16], [1.39, 1.05, 9.08], [1.24, 3.34, 4.74], [6.57, 4.75, 2.82], [3.76, 10.65, 4.17], [10.53, 7.7, 4.42], [6.19, 7.32, 1.03], [0.94, 4.33, 2.0], [7.78, 5.38, 9.85], [3.61, 8.36, 5.68], [4.68, 2.11, 5.16], [7.61, 5.84, 5.19], [9.4, 2.69, 2.74], [5.47, 4.51, 10.65], [9.62, 9.74, 7.5], [2.48, 1.87, 6.52], [8.26, 0.23, 1.24], [2.47, 7.66, 3.6], [5.67, 6.97, 6.45], [0.38, 7.69, 6.94], [7.97, 3.37, 0.56], [10.05, 9.02, 2.04], [5.04, 2.69, 2.06], [2.52, 3.55, 0.05], [1.26, 10.42, 6.27], [8.81, 10.51, 3.81], [7.93, 4.0, 7.49], [6.29, 0.96, 3.55], [0.04, 1.23, 4.16], [9.85, 2.0, 6.33], [7.77, 0.47, 6.1], [3.33, 6.46, 0.04], [10.51, 5.19, 7.2], [10.51, 4.52, 10.38]], "Sc": [[9.69, 10.68, 5.62], [9.56, 5.82, 9.01], [4.26, 5.69, 9.11], [4.22, 8.7, 3.49]], "Ti": [[8.13, 2.15, 6.86], [2.14, 3.78, 3.27], [6.85, 7.52, 4.74], [6.73, 5.39, 6.8], [2.36, 0.41, 7.71], [9.6, 3.72, 1.13], [1.6, 5.76, 7.45], [8.78, 0.51, 10.14]], "Zr": [[6.06, 3.28, 3.94], [5.73, 0.31, 5.58], [4.29, 8.54, 7.69], [4.23, 2.97, 7.03], [9.61, 6.48, 5.85], [3.95, 6.15, 5.2]]}}, "density": {"method": "The volume that VASP's r²SCAN+rVV10 gave after the learned potential's quench.", "known_error": "It was 4% from the measured density (root mean square) in 45 oxide glasses and dense films.", "g_per_cm3": 7.03}, "thermal_conductivity": {"method": "Calculated by the harmonic theory of Allen and Feldman, in r²SCAN+rVV10 without spin, by our plane-wave PAW DFT code. That relaxed the cell's atoms again at its volume, to 0.003 eV/Å, and found its force constants by perturbation theory, at 500 eV and Γ. They were interpolated to 4×4×4 wavevectors, with the long-ranged forces of the Born charges. A mode's diffusivity sums its couplings to the others by the heat flux, and we gave that sum's delta function a Gaussian's standard deviation of 1.1 meV, which is four spacings of the lower half of the modes. The modes have Bose–Einstein statistics, and the structure is frozen at every temperature. Anharmonicity, the long free paths of sound waves, any electrons' heat and a film's interfaces are left out.", "known_error": "It usually reads low, and it failed its check on films. For about 55 bulk oxide glasses at room temperature, it gave a median 0.8 of the measured value, and 0.65 to 1.1 for eight in ten. About a quarter of those were measured as diffusivities, which we multiplied by our own heat capacities. For 19 oxide and nitride films the median was 0.8 too, but that range was 0.5 to 1.6, and it predicted the changes between one laboratory's films no better than assuming none. In–Zn and In–Ga–Zn oxides read 0.45 to 0.75, and no oxide of Hf or Zr could be checked. Other temperatures are nearly unchecked, and the cold values can be much lower still, as Si₃N₄'s was at 100 K.", "at_300_k_w_per_m_k": 0.87, "along_x_y_and_z_at_300_k_w_per_m_k": [0.912, 0.886, 0.812], "by_temperature_w_per_m_k": {"100 K": 0.399, "150 K": 0.574, "200 K": 0.707, "250 K": 0.802, "300 K": 0.87, "400 K": 0.955, "500 K": 1.0, "600 K": 1.03}}, "dielectric_response": {"method": "Perturbation theory in r²SCAN+rVV10 by our DFT code, on a shifted 2×2×2 mesh, with the ions' part from the harmonic modes at Γ. One soft mode can dominate that part in a cell.", "known_error": "These weren't themselves checked against measurements. In 356 oxide cells both constants were a median 2% above those of a method in VASP, whose static constant erred by about 25% against measured oxides. That one was 1.6 to 1.8 times too high for five of nine films with much La or Zr, and only 0.4 to 0.6 of the four highest measured constants, those of Nb₂O₅, SrTa₂O₆, LaLuO₃ and a bismuth borate.", "electronic_dielectric_constant": 4.7, "static_dielectric_constant": 24.2, "mean_born_charges_e": {"Hf": 5.09, "O": -2.52, "Sc": 3.75, "Ti": 4.92, "Zr": 5.05}}, "notes_on_the_results": {"remarks": ["1 of the 6 melts showed Bragg peaks at first, and ended amorphous only when cooled again, faster."]}, "run_times": ["r²SCAN+rVV10 relaxation, perturbation theory with a field and Allen–Feldman sums in our DFT code (103 atoms): 596 s on 16 vCPUs (AMD EPYC)."]}